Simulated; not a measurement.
{"material": "amorphous Sm₀.₇Si₀.₃O₁.₆₅ on 4H-SiC", "family": "amorphous insulators on GaN and silicon carbide", "design": {"channel": "4H-SiC", "host": "Sm", "guest": "Si", "share": 0.3, "nitrogen": 0}, "what": "band alignment of amorphous Sm₀.₇Si₀.₃O₁.₆₅ on 4H-SiC(0001)", "method": "The line-up is the mean of 10 stacks in r²SCAN, and the insulator's edges are the median of 6 vibrating cells in dielectric-dependent PBE0. All were quenched with the learned potential PET-MAD. The channel's edges are HSE06's, with spin–orbit coupling. The code is our DFT code, but for the channel's lattice and spin–orbit shift and the permittivity, which are VASP's. The interfaces are abrupt, with no interlayer. A stack has a gap if r²SCAN gives it over 0.3 eV at its one k-point. The others are averaged in, and the barriers are unsound if they are the majority. The optical permittivity is from r²SCAN in VASP.", "check_against_measurements": {"summary": "Barriers for holes were compared with 18 photoemission values from three groups, mostly of simple oxides on GaN. A change of insulator within one group's values was 0.63 eV off, against 1.03 eV for predicting no change, but among the metal oxides alone it was hardly better than predicting no change. Barriers for electrons failed the same check (1.6 eV off, no better than no change), and oxynitrides, the interface's own dipole and the other properties are unchecked.", "properties": {"barrier for holes": {"bar": "missed, with an error in a change of 0.63 eV, where 0.5 was allowed and predicting no change gives 1.03", "least_change_taken_as_resolved": "0.65 eV"}}, "failed": {"barrier for electrons": "an error in a change of 1.63 eV, against a bar of 0.50 and 1.60 for predicting no change"}}, "known_limit": "Against 12 measured cases on GaN and SiC, ten of this method's conduction edges were within about 0.8 eV, as often high as low. MgO's was about 3 eV too low, and that of an oxide of Al and Ti 1.5 eV too high. So a change in the barrier for electrons between insulators was no better than predicting none. Where our DFT code holds a lanthanide's 4f shell in the core, it uses pslibrary's PAW files with an added f projector. That projector was set by agreement with VASP, so a repeat in VASP isn't wholly independent.", "caveats": ["The learned potential treated Sm as Y. DFT has Sm with its 4f shell in the core, so the edges leave out any 4f levels.", "By our own rule, a cell is partly crystallised if its cations' strongest Bragg peak is over half a perfect crystal's. Glassy ones have 0.15 to 0.4 of it, and some lie between.", "The hybrid's gaps of these glasses can miss those of real films by about 2 eV either way. Silica's is 9.9 eV against a measured 8.9 (Afanas'ev and Stesmans, 2000), and MgO's barriers on GaN are 2.3 eV for holes and 0.1 for electrons, against a measured 1.2 and 2.8 (Supardan and colleagues, 2019)."], "percent_of_stacks_with_a_gap": 100.0, "channel_gap_ev": 3.137, "values": {"electron_barrier_ev": 0.65, "hole_barrier_ev": 2.317, "insulator_gap_ev": 6.104, "density_g_cm3": 5.885, "optical_permittivity": 3.447}, "standard_errors_of_sampling": {"electron_barrier_ev": 0.216, "hole_barrier_ev": 0.214, "insulator_gap_ev": 0.064, "density_g_cm3": 0.119, "optical_permittivity": 0.058}, "partly_crystallised_but_counted_with_the_rest": {"stacks": "0 of 10", "cells_of_the_glass": "1 of 6"}, "definitions": "The barrier for holes is the channel's valence edge less the insulator's, and that for electrons is the insulator's conduction edge less the channel's. By our own rule, the glass's valence edge passes over one filled level for every 20 anions, which in oxides usually puts it 0.2 to 0.7 eV under the highest, and with nitrogen can put it further. Its conduction edge passes over up to as many empty levels that are spread over fewer than ten atoms.", "run_times": ["r²SCAN and HSE06 on the channel's crystal in our DFT code (8 atoms): 8 s on 16 vCPUs (Intel Xeon).", "melt, quench and vibrations of the glass with PET-MAD, 6 runs (98 atoms): 965 to 2,039 s each on 4 vCPUs (AMD EPYC, Intel Xeon).", "r²SCAN relaxation of the glass in our DFT code, 6 runs (98 atoms): 148 to 1,023 s each on 16 vCPUs (Intel Xeon).", "levels of the glass in our DFT code, once with HSE06 and twice with dielectric-dependent PBE0, 6 runs (98 atoms): 251 to 638 s each on 16 vCPUs (Intel Xeon).", "melt and quench of the insulator on the channel with PET-MAD, 10 runs (278 atoms): 823 to 2,029 s each on 16 vCPUs (AMD EPYC, Intel Xeon).", "r²SCAN relaxation of the stack in our DFT code, 10 runs (374 atoms): 211 to 710 s each on 16 vCPUs (Intel Xeon)."]}